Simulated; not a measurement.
{"material": "amorphous As₂₉Se₄₄Te₂₇", "family": "selector and phase-change alloys", "design": {"base": "Se", "second": "As", "second_percent": 29, "third": "Te", "third_percent": 27, "fourth": null, "fourth_percent": 0}, "nominal_atomic_percent": {"As": 29.0, "Se": 44.0, "Te": 27.0}, "method": "One cell of this glass, which learned potentials quenched from the melt and DFT then relaxed. One cell's values scatter about the glass's. The melts were cooled under a load, which was chosen to bring six trial glasses near their measured densities. So fast a quench leaves more disorder than a real glass has, and the composition may really crystallise or unmix. VASP then calculated the cells in r²SCAN+rVV10 at one k-point, without spin. A cell counts as relaxed if no force is over 0.15 eV/Å. A learned potential proposes how the ions follow a strain or a field, and directions in which it slides are pinned. That can leave one cell's modulus a fifth too high. The moduli are Voigt's averages, an upper bound. Neighbours are counted within 0.4 Å of the sum of their covalent radii but not across four-membered rings, and their means are over the atoms. The mean bond length averages each kind of bond's median. The formation energy is from the elements' crystals and molecules, whose runs had their own cutoff and k-meshes, with no correction. The electrons' responses are plain r²SCAN's. The spectrum is of independent electrons on a finer mesh, with the empty bands raised by HSE06's shift. Tauc's line is fitted where α is 100,000 to 400,000 per cm. The index is at 1550 nm, from that spectrum alone. The index leaves out the defects' absorption, below the Tauc gap or under 0.25 eV in r²SCAN. A nearly gapless cell's index can be a fifth from the others'.", "check_against_measurements": {"summary": "Against measurements on chalcogenide films and glasses, this method's mean error, and its root-mean-square error in a change, were: density 3% low and 4% (32 cases, and 1 with no value); Young's modulus 14% low and 20% (32 cases); index 7% high and 11% (18 cases); dielectric constant κ 4% high and 24% (8 cases, and 2 with no value); Tauc gap 22% low and 29% (27 cases). Over amorphous materials of all sorts, they were 1% high and 2% for 50 bond lengths, and 1% high and 13% for 53 coordination numbers. Between like materials the Tauc gap did no better than predicting no change. There were too few cases to judge dielectric constant κ. No formation energy or thermal conductivity was compared.", "properties": {"density": {"bar": "met", "least_change_taken_as_resolved": "10%"}, "Young's modulus": {"bar": "missed, with an error in a change of 20%, against a bar of 13% and 44% for predicting no change", "least_change_taken_as_resolved": "22%"}, "refractive index": {"bar": "missed, with an error in a change of 11%, against a bar of 3.5% and 22% for predicting no change", "least_change_taken_as_resolved": "13%"}, "mean bond length": {"bar": "missed, with an error in a change of 2.7% among films, against a bar of 2% and 22% for predicting no change", "least_change_taken_as_resolved": "4%"}, "mean coordination number": {"bar": "missed, with an error in a change of 13% (15% among films), against a bar of 10% and 69% for predicting no change", "least_change_taken_as_resolved": "17%"}}, "failed": {"Tauc gap, between like materials": "an error in a change of 29%, against a bar of 9% and 24% for predicting no change"}}, "atoms_in_the_cell": {"As": 30, "Se": 45, "Te": 28}, "density_g_per_cm3": 4.781, "youngs_modulus_gpa": 16.095, "mean_coordination": 2.33, "mean_bond_length_angstrom": 2.528, "formation_energy_ev_per_atom": 0.014, "static_dielectric_constant": 16.411, "refractive_index": 3.279, "tauc_gap_ev": 1.13, "bulk_modulus_gpa": 12.486, "shear_modulus_gpa": 6.262, "electronic_dielectric_constant": 10.016, "hse06_gap_between_levels_at_gamma_ev": 1.272, "failures": [], "structure_from_the_learned_potential": {"cubic_cell_side_angstrom": 14.71, "positions_angstrom": {"As": [[2.26, 12.959, 12.054], [1.238, 1.65, 6.337], [4.046, 13.694, 9.314], [10.748, 3.321, 14.269], [10.408, 12.948, 0.262], [11.401, 9.869, 12.488], [4.09, 1.931, 14.61], [2.727, 6.924, 11.298], [13.202, 0.173, 2.606], [9.852, 0.799, 9.03], [14.16, 8.091, 11.215], [6.028, 7.409, 4.983], [12.172, 2.025, 11.461], [0.165, 11.704, 3.099], [3.493, 2.496, 11.081], [11.631, 6.959, 3.545], [8.131, 5.6, 14.181], [0.39, 3.193, 3.68], [13.187, 8.21, 5.143], [2.412, 7.185, 4.791], [2.772, 9.849, 13.223], [3.705, 8.584, 1.698], [12.415, 9.696, 8.57], [6.858, 1.748, 3.139], [6.05, 3.938, 2.199], [0.288, 8.066, 2.572], [0.65, 7.527, 7.981], [1.576, 4.46, 8.686], [9.1, 4.204, 4.967], [5.85, 14.653, 6.44]], "Se": [[1.494, 2.237, 9.76], [7.444, 0.429, 13.948], [11.337, 9.047, 6.47], [13.401, 6.345, 2.011], [2.492, 3.862, 6.595], [13.774, 2.43, 5.533], [10.33, 5.538, 0.456], [11.407, 0.341, 0.951], [3.594, 5.452, 9.56], [0.776, 11.038, 12.53], [9.401, 9.799, 3.402], [3.747, 3.486, 1.675], [4.12, 11.346, 11.922], [10.282, 1.735, 6.869], [13.947, 2.294, 1.744], [6.363, 6.575, 7.234], [2.094, 1.519, 4.091], [9.373, 3.336, 12.288], [12.483, 7.401, 9.578], [1.727, 13.203, 9.712], [3.231, 10.763, 0.745], [7.46, 1.155, 9.342], [3.922, 5.978, 13.157], [12.832, 8.091, 13.238], [3.976, 0.799, 7.723], [14.077, 6.327, 6.297], [4.49, 0.255, 11.329], [12.609, 11.704, 3.883], [11.427, 4.735, 4.616], [13.965, 0.354, 11.541], [7.069, 3.51, 0.074], [12.915, 3.531, 13.206], [2.817, 8.019, 6.989], [0.133, 13.52, 1.464], [14.679, 9.834, 7.782], [8.643, 13.181, 5.214], [1.868, 7.136, 1.029], [4.38, 5.845, 4.31], [3.051, 9.346, 3.877], [9.693, 9.0, 13.939], [9.13, 2.533, 3.236], [5.847, 2.103, 5.304], [9.631, 13.176, 8.409], [14.453, 10.016, 1.239], [0.542, 6.002, 11.796]], "Te": [[9.514, 14.175, 12.738], [7.768, 10.79, 13.751], [12.613, 13.054, 10.78], [8.829, 7.41, 6.981], [1.979, 2.575, 13.224], [6.755, 7.226, 1.038], [0.166, 13.418, 5.821], [6.637, 9.684, 9.879], [4.514, 12.888, 4.8], [10.411, 3.835, 8.412], [6.896, 5.218, 10.516], [5.643, 7.974, 13.237], [5.836, 13.24, 0.073], [5.812, 11.113, 7.449], [3.266, 14.3, 0.806], [6.993, 3.501, 8.342], [7.197, 10.54, 2.373], [8.137, 10.825, 5.998], [8.237, 6.482, 3.794], [12.539, 11.98, 13.771], [7.403, 13.303, 2.843], [2.423, 12.03, 6.444], [12.192, 13.105, 7.824], [9.572, 5.715, 11.041], [9.198, 8.58, 9.561], [11.621, 10.076, 2.052], [12.969, 3.463, 9.383], [8.21, 11.899, 11.21]]}}, "structure_relaxed_by_dft": {"cubic_cell_side_angstrom": 14.821, "positions_angstrom": {"As": [[2.601, 13.101, 12.451], [1.151, 1.852, 6.609], [4.567, 14.614, 9.932], [10.702, 3.191, 14.211], [10.755, 13.089, 0.426], [11.638, 9.921, 12.602], [4.03, 1.752, 14.653], [2.87, 7.077, 11.35], [13.503, 0.106, 2.767], [9.864, 0.848, 8.895], [14.35, 8.161, 11.171], [5.969, 7.35, 5.006], [12.216, 1.986, 11.272], [14.754, 11.778, 3.712], [2.86, 3.041, 11.776], [11.594, 6.875, 3.625], [8.048, 5.449, 14.187], [0.584, 3.229, 3.729], [13.196, 8.186, 5.105], [2.365, 7.042, 4.767], [2.812, 9.878, 13.299], [3.571, 8.382, 1.6], [12.467, 9.696, 8.507], [6.824, 1.716, 3.189], [5.862, 3.828, 2.197], [0.105, 7.89, 2.57], [0.57, 7.637, 7.956], [1.51, 4.718, 8.909], [9.004, 4.197, 4.932], [5.955, 0.059, 6.594]], "Se": [[1.339, 2.513, 10.012], [7.807, 0.518, 14.081], [11.344, 9.088, 6.421], [13.265, 6.22, 2.005], [2.393, 3.959, 6.808], [13.923, 2.589, 5.535], [10.245, 5.382, 0.362], [12.026, 0.307, 0.84], [3.642, 5.47, 9.689], [0.963, 11.326, 12.542], [9.283, 9.817, 3.417], [3.588, 3.12, 1.747], [4.327, 11.339, 12.099], [10.316, 1.871, 6.783], [14.395, 2.161, 1.837], [6.347, 6.654, 7.306], [2.237, 1.604, 4.469], [9.276, 3.336, 12.28], [12.643, 7.436, 9.568], [2.285, 13.879, 10.205], [3.122, 10.624, 0.754], [7.483, 1.276, 9.257], [4.145, 6.167, 13.171], [13.134, 8.138, 13.228], [4.072, 0.89, 7.838], [14.12, 6.349, 6.313], [4.854, 1.753, 11.361], [12.369, 11.936, 3.917], [11.376, 4.673, 4.717], [13.999, 0.301, 11.135], [6.786, 3.472, 0.033], [12.891, 3.399, 13.129], [2.789, 7.881, 6.962], [0.414, 13.43, 2.004], [14.686, 9.916, 7.535], [8.657, 13.203, 5.131], [1.671, 6.997, 0.982], [4.362, 5.71, 4.381], [3.007, 9.172, 3.805], [9.947, 8.941, 13.971], [9.067, 2.599, 3.143], [5.897, 2.197, 5.355], [9.512, 13.329, 8.285], [14.314, 9.867, 1.352], [0.686, 6.129, 11.824]], "Te": [[9.901, 14.315, 13.058], [8.118, 10.866, 13.995], [12.632, 13.016, 10.693], [8.808, 7.552, 6.943], [1.606, 1.673, 13.677], [6.909, 7.301, 0.88], [0.112, 13.39, 5.901], [6.865, 9.983, 9.993], [4.565, 12.952, 5.12], [10.457, 3.913, 8.433], [6.925, 5.242, 10.583], [5.827, 8.215, 13.287], [6.058, 13.404, 13.684], [5.746, 11.509, 7.574], [4.341, 14.181, 0.927], [7.011, 3.665, 8.312], [7.194, 10.646, 2.295], [7.997, 10.865, 5.943], [8.195, 6.49, 3.799], [12.762, 12.032, 13.917], [7.289, 13.395, 2.925], [2.405, 12.146, 6.708], [12.06, 13.115, 7.89], [9.595, 5.73, 11.09], [9.255, 8.631, 9.527], [11.79, 10.022, 2.184], [13.046, 3.521, 9.286], [8.444, 12.0, 11.366]]}}, "run_times": ["melt and quench on a learned NEP in LAMMPS, and an anneal on PET-MAD-S 1.6, 6 runs (97 to 103 atoms): 964 to 1,048 s each on 4 vCPUs (AMD EPYC).", "r²SCAN+rVV10 relaxation in VASP, 6 runs (97 to 103 atoms): 1,009 to 3,220 s each on 16 vCPUs (AMD EPYC).", "r²SCAN response to a field in VASP, 2 runs (97 to 103 atoms): 2,682 to 3,964 s each on 16 vCPUs (AMD EPYC).", "r²SCAN+rVV10 force constants in VASP, 2 runs (97 to 103 atoms): 658 to 696 s each on 16 vCPUs (AMD EPYC).", "r²SCAN+rVV10 elastic constants in VASP, 6 runs (97 to 103 atoms): 920 to 1,542 s each on 16 vCPUs (AMD EPYC, Intel Xeon).", "HSE06 levels in VASP, 4 runs (97 to 103 atoms): 161 to 224 s each on 16 vCPUs (AMD EPYC, Intel Xeon).", "r²SCAN optical spectrum in VASP, 4 runs (97 to 103 atoms): 492 to 1,169 s each on 16 vCPUs (AMD EPYC).", "r²SCAN response to a field in VASP, with no result, 2 runs: 104 to 169 s each on 16 vCPUs (AMD EPYC)."]}